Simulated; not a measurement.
{"what": "The passage of one Ti atom through monolayer 1T-PtSe₂ with two Se vacancies, one in each face and as close as they can be.", "series": ["Metals through monolayer 1T-PtSe₂ with two Se vacancies, one in each face and as close as they can be (the metal changes)", "Ti through openings in monolayer 1T-PtSe₂ (the opening changes)", "Ti through sheets with two chalcogen vacancies, one in each face and as close as they can be (the sheet changes)"], "method": "Plane-wave PAW DFT in our DFT code, with a smooth cutoff about 570 eV, Gaussian smearing of 0.01 eV, a dipole correction and a search for lower electronic states at each minimum and top. Structures, and every value that names no other method, are from r²SCAN+rVV10 on Γ alone, at its own lattice constant. The values of HSE06+rVV10, rev-vdW-DF2, RPBE are single points at those structures, and not their own minima or saddles. HSE06's rVV10 has our DFT code's own fitted damping. RPBE has no dispersion. Each value under energies includes the change that r²SCAN+rVV10 gave on a Γ-centred 3×3 k-mesh. The periodic cell is neutral, with one guest, and the sheet free-standing, with no substrate, metal film or field. Energies are static, with no zero-point or thermal terms, and with collinear spin and no spin–orbit coupling.", "search": "The learned potential PET-MAD-S 1.6 proposed the structures: it dropped the atom on up to ten spots of each face (or of one, where they're alike) and put it at 16 random places in the sheet, all within 3.4 Å of the defect's middle, and relaxed 14 ways through, of which 1 had its minima relaxed in DFT. The minima and tops given here were then relaxed in r²SCAN+rVV10, with every atom free and the cell fixed, the tops by a climbing elastic band. The atom was also dropped into the widest channel, and straight over the potential's best landing, in r²SCAN+rVV10 itself. The path is the lowest over all those hops, which may be joined through copies by symmetry. Hops that looked far lower than the highest weren't climbed. No path was tried on which the atom stays behind in place of one of the sheet's, so a lower route may exist. The landings and the path were chosen on the coarser k-mesh. In choosing the deepest minimum, one more within 0.15 eV of the lowest was also compared on the finer one.", "lab_check": "The barriers are unchecked, as we found no measured one for a metal's passage through a known opening. Against related measurements, mostly on supported sheets or bulk crystals, r²SCAN+rVV10 missed two of our marks. Taking a top under the free atom's energy plus 0.3 eV as passable, it gave 4 of 5 reported outcomes (3 of them inferred with DFT's help), but not the only one that was blocked, Au at bilayer silica. For K on graphene it gave a binding 46% (0.46 eV) stronger, and a height just over 7% lower, than those on graphite, against marks of 25% and 7%. It met our marks on 6 bond lengths in graphene's holes (1.2% off on average; 4 are EXAFS fits of N-doped carbon powders) and on adatoms' sites and magnetism (5 of 6 right, but not Co's site).", "known_errors": "The search can miss a lower path or minimum. A second one, with other random starts and twice the effort, moved 5 of 58 random cases' barriers by over 0.1 eV: one down by 0.4 eV (53%), and four up by 8 to 14%. Another learned potential led DFT to a barrier over 0.1 eV lower in 2 of 27 (by 4 to 5%), and to such a deeper minimum in 1 of 28 (by 7% of its binding). Cells about twice as large moved 10 barriers by 0.05 eV on average (1.5% of their mean, but 45% of the smallest), and their binding energies by up to 7%, though the cases that depend most on the k-mesh weren't among them. In 4 cases VASP, on the same structures, differed by up to 0.02 eV in the barrier (at most 8%) and up to 0.13 eV in the binding energy (29% of that one).", "definitions": "A minimum counts if the guest has pulled none of the sheet's atoms from its place and lies within 4.2 Å of the defect's axis, or else only where no other was found. A landing is the lowest such one that an atom dropped from that side relaxed into, which can lie within the sheet, or at which the proposed paths stopped at over 1.8 Å from the middle on that side, if the way from there has the same top. A barrier is the path's top over that landing, so it leaves out the energy to get away again afterwards. The binding energy is the free atom's and the empty sheet's, less that of the deepest minimum that counts, which needn't lie on the path. A height is over the sheet's middle plane, as that lies about the atom. The solid metal is hcp Ti.", "doubts": ["Some of these results are doubtful; see the notes after them."], "empty_sheet": {"cell": "Pt16Se30", "unstrained_lattice_constant_A": 3.684, "faces_are_alike": true, "widest_straight_channel_radius_to_the_nuclei_A": 2.01, "cell_moment_muB": {"r²SCAN+rVV10": 0.0, "HSE06+rVV10": 0.0, "rev-vdW-DF2": 0.0, "RPBE": 0.0}, "highest_filled_and_lowest_empty_level_from_the_upper_vacuum_eV": {"r²SCAN+rVV10": [-5.62, -4.86], "HSE06+rVV10": [-5.77, -4.76]}, "about": "This is the lowest form that was found from starts near the plain cut. One whose atoms have hopped to other sites could be lower.", "largest_move_as_the_opening_relaxed_A": 0.13}, "free_atom_moment_muB": {"r²SCAN+rVV10": 4.0, "HSE06+rVV10": 2.0, "rev-vdW-DF2": 3.47, "RPBE": 3.67}, "outcome": "A trap lies on the path, out of which the atom has to climb about 1.9 eV in r²SCAN+rVV10, more than the barrier from above.", "energies": {"barrier_from_above_eV": {"r²SCAN+rVV10": 0.4, "HSE06+rVV10": 0.45, "rev-vdW-DF2": 0.34, "RPBE": 0.29}, "binding_energy_eV": {"r²SCAN+rVV10": 6.43, "HSE06+rVV10": 6.13, "rev-vdW-DF2": 6.57, "RPBE": 5.71}, "top_over_the_free_atom_eV": {"r²SCAN+rVV10": -6.03, "HSE06+rVV10": -5.68, "rev-vdW-DF2": -6.23, "RPBE": -5.42}, "deepest_minimum_over_the_solid_metal_eV": {"r²SCAN+rVV10": -1.56}, "top_over_the_solid_metal_eV": {"r²SCAN+rVV10": -1.16}}, "agreement": {"barrier_from_above": "The 4 functionals span 0.16 eV (40% of r²SCAN+rVV10's value), and agree on the sign.", "binding_energy": "The 4 functionals span 0.86 eV (13% of r²SCAN+rVV10's value), and agree on the sign.", "top_over_the_free_atom": "The 4 functionals span 0.81 eV (13% of r²SCAN+rVV10's value), and agree on the sign."}, "landing_from_above": {"height_A": 1.14, "nearest_neighbours_A": {"Pt": [2.38, 2.38, 2.41]}, "guest_hirshfeld_moment_muB": 0.0, "guest_bader_charge_e": 1.51, "largest_move_of_a_sheet_atom_A": 0.25, "cell_moment_muB": {"r²SCAN+rVV10": 0.0, "HSE06+rVV10": 0.0, "rev-vdW-DF2": 0.0, "RPBE": 0.0}, "highest_filled_and_lowest_empty_level_from_the_upper_vacuum_eV": {"r²SCAN+rVV10": [-5.4, -4.4], "HSE06+rVV10": [-5.68, -4.27]}}, "top_of_the_path": {"height_A": 1.11, "nearest_neighbours_A": {"Pt": [2.32, 2.4, 2.46], "Se": [2.96]}, "guest_hirshfeld_moment_muB": 0.0, "guest_bader_charge_e": 1.55, "sheet_bonds_opened": ["Pt–Se from 2.51 to 3.33 Å"], "largest_move_of_a_sheet_atom_A": 0.61, "cell_moment_muB": {"r²SCAN+rVV10": 0.0, "HSE06+rVV10": 0.0, "rev-vdW-DF2": 0.0, "RPBE": 0.0}, "highest_filled_and_lowest_empty_level_from_the_upper_vacuum_eV": {"r²SCAN+rVV10": [-5.35, -4.83], "HSE06+rVV10": [-5.64, -4.73]}, "energy_of_bending_the_sheet_alone_eV": 1.48}, "lower_minimum_with_an_atom_of_the_sheet_out_of_its_place": {"under_the_deepest_that_counts_eV": 1.31, "height_A": 0.04, "from_the_axis_A": 2.25, "nearest_neighbours_A": {"Pt": [2.38], "Se": [2.42, 2.54, 2.54, 2.54]}, "sheet_bonds_opened": ["Pt–Se from 2.51 to 4.86 Å", "Pt–Se from 2.51 to 3.64 Å", "Pt–Se from 2.47 to 3.28 Å", "Pt–Se from 2.47 to 3.36 Å"], "sheet_bonds_made": ["Pt–Pt from 3.42 to 2.59 Å", "Pt–Pt from 3.58 to 2.59 Å"]}, "path": {"about": "From above to below, in r²SCAN+rVV10, without the finer mesh. Energies count from the landing from above, and the images' include the smearing's entropy.", "steps": [{"minimum_eV": 0.0, "height_A": 1.14, "nearest_neighbours_A": {"Pt": [2.38, 2.38, 2.41]}}, {"hop": "climbed", "top_eV": 0.61, "images_height_A": [1.14, 1.15, 1.11, 0.85, 0.48], "images_eV": [0.0, 0.26, 0.61, 0.41, 0.26], "images_cell_moment_muB": [0.0, 0.0, 0.0, 0.0, 2.0]}, {"minimum_eV": 0.26, "height_A": 0.48, "nearest_neighbours_A": {"Pt": [2.3, 2.54, 3.11], "Se": [2.38, 2.51]}}, {"hop": "climbed", "top_eV": 0.36, "images_height_A": [0.48, 0.73, 0.66, 0.4, 0.17, 0.04], "images_eV": [0.26, 0.36, -0.21, -0.85, -1.2, -1.31], "images_cell_moment_muB": [2.0, 0.0, 0.0, 0.0, 0.0, 0.0]}, {"minimum_eV": -1.31, "height_A": 0.04, "nearest_neighbours_A": {"Pt": [2.38], "Se": [2.42, 2.54, 2.54, 2.54]}}, {"hop": "climbed", "top_eV": -0.69, "images_height_A": [0.04, 0.23, 0.24, 0.21, 0.01, -0.04], "images_eV": [-1.31, -0.98, -0.99, -1.0, -0.69, -1.31], "images_cell_moment_muB": [0.0, 0.0, 0.0, 0.0, 0.0, 0.0]}, {"minimum_eV": -1.31, "height_A": -0.04, "nearest_neighbours_A": {"Pt": [2.38], "Se": [2.42, 2.54, 2.54, 2.54]}}, {"hop": "climbed", "top_eV": 0.47, "images_height_A": [-0.04, -0.25, -0.26, -0.43, -0.63, -0.94, -0.78, -0.48], "images_eV": [-1.31, -0.92, 0.01, 0.26, 0.1, 0.47, 0.38, 0.26], "images_cell_moment_muB": [0.0, 0.0, 0.0, 0.0, 0.0, 2.0, 2.0, 2.0], "its_dips_relaxed": [{"minimum_eV": 0.09, "height_A": -0.57, "nearest_neighbours_A": {"Se": [2.42, 2.51, 2.64], "Pt": [2.44, 2.46, 2.6]}}]}, {"minimum_eV": 0.26, "height_A": -0.48, "nearest_neighbours_A": {"Pt": [2.3, 2.54, 3.11], "Se": [2.38, 2.51]}}, {"hop": "a copy of another by symmetry", "top_eV": 0.61, "images_height_A": [-0.48, -0.85, -1.11, -1.15, -1.14], "images_eV": [0.26, 0.41, 0.61, 0.26, 0.0], "images_cell_moment_muB": [2.0, 0.0, 0.0, 0.0, 0.0]}, {"minimum_eV": 0.0, "height_A": -1.14, "nearest_neighbours_A": {"Pt": [2.38, 2.38, 2.41]}}], "crosses_this_far_from_the_axis_A": 2.6}, "structures": {"about": "Cartesian positions in Å, from r²SCAN+rVV10, of the guest and of 24 of the sheet's atoms about its way.", "cell": [[14.737, 0.0, 0.0], [-7.368, 12.763, 0.0], [0.0, 0.0, 17.0]], "empty": ["Pt -0.85 1.48 0.00", "Pt -2.74 4.75 0.00", "Se -0.89 3.64 1.27", "Se -2.71 2.59 -1.27", "Pt 2.74 -4.75 0.00", "Pt 0.85 -1.48 0.00", "Se 2.71 -2.59 1.27", "Se 0.89 -3.64 -1.27", "Pt 2.72 1.57 -0.09", "Se 4.52 0.53 1.29", "Se 2.66 -0.51 -1.37", "Pt 0.90 4.73 -0.05", "Se 2.72 3.66 1.29", "Se 0.89 2.56 -1.37", "Se -0.93 5.83 -1.37", "Pt 4.55 -1.58 -0.05", "Se 4.64 2.68 -1.32", "Pt -4.55 1.58 0.05", "Se -2.66 0.51 1.37", "Se -4.52 -0.53 -1.29", "Pt -0.90 -4.73 0.05", "Pt -2.72 -1.57 0.09", "Se -0.89 -2.56 1.37", "Se -2.72 -3.66 -1.29"], "landing_from_above": ["Ti 0.97 0.56 1.13", "Pt -0.91 1.52 0.03", "Pt -2.76 4.77 0.01", "Se -0.91 3.69 1.29", "Se -2.89 2.70 -1.40", "Pt 2.75 -4.77 0.01", "Pt 0.86 -1.54 0.03", "Se 2.74 -2.63 1.29", "Se 0.89 -3.86 -1.40", "Pt 2.77 1.60 -0.10", "Se 4.55 0.53 1.30", "Se 2.67 -0.54 -1.36", "Pt 0.91 4.75 -0.04", "Se 2.73 3.67 1.30", "Se 0.87 2.58 -1.36", "Se -0.93 5.83 -1.35", "Pt 4.57 -1.59 -0.04", "Se 4.80 2.77 -1.43", "Pt -4.59 1.59 0.06", "Se -2.71 0.52 1.38", "Se -4.53 -0.52 -1.28", "Pt -0.92 -4.77 0.06", "Pt -2.73 -1.58 0.09", "Se -0.90 -2.61 1.38", "Se -2.72 -3.66 -1.28"], "top_of_the_path": ["Ti 0.79 0.96 1.03", "Pt -0.96 1.12 -0.48", "Pt -2.72 4.74 0.07", "Se -0.81 3.81 1.48", "Se -2.80 2.70 -1.35", "Pt 2.75 -4.75 0.06", "Pt 0.81 -1.35 0.18", "Se 2.68 -2.59 1.32", "Se 0.90 -3.77 -1.33", "Pt 2.80 1.63 -0.10", "Se 4.57 0.57 1.30", "Se 2.64 -0.52 -1.28", "Pt 0.91 4.72 -0.06", "Se 2.74 3.69 1.30", "Se 0.91 2.56 -1.46", "Se -0.94 5.81 -1.31", "Pt 4.55 -1.58 0.00", "Se 4.83 2.78 -1.44", "Pt -4.60 1.60 0.00", "Se -2.64 0.52 1.19", "Se -4.59 -0.54 -1.34", "Pt -0.91 -4.73 0.09", "Pt -2.79 -1.61 0.05", "Se -0.96 -2.57 1.41", "Se -2.72 -3.70 -1.31"]}, "notes_on_the_results": {"doubts": ["The finer k-mesh moved r²SCAN+rVV10's barrier from 0.62 to 0.40 eV, so it probably depends on the cell's size too."]}, "run_times": ["relaxation with r²SCAN+rVV10 in our DFT code (3 atoms): 9 s on 8 vCPUs (AMD EPYC).", "starting structures, relaxed by the learned potential PET-MAD-S 1.6 (46 atoms): 24 s on 4 vCPUs (AMD EPYC).", "r²SCAN+rVV10 relaxations in our DFT code, with searches for lower electronic states, 25 runs (46 to 47 atoms): 107 to 969 s each on 16 vCPUs (AMD EPYC).", "a search for resting places and paths, by the learned potential PET-MAD-S 1.6 (47 atoms): 935 s on 8 vCPUs (AMD EPYC).", "r²SCAN+rVV10 climbing elastic band in our DFT code, with a search for lower electronic states at its top, 4 runs (47 atoms): 871 to 2,267 s each on 16 vCPUs (AMD EPYC, Intel Xeon).", "single points in our DFT code, with searches for lower electronic states, by r²SCAN+rVV10, rev-vdW-DF2, RPBE, 5 runs (1 to 47 atoms): 329 to 1,430 s each on 16 vCPUs (AMD EPYC, Intel Xeon, Intel Xeon 6975P-C).", "HSE06+rVV10 single point in our DFT code, started from r²SCAN+rVV10's, with searches for lower electronic states, 4 runs (1 to 47 atoms): 21 to 44 s each on one H200.", "single points in our DFT code, with searches for lower electronic states, by r²SCAN+rVV10 (46 atoms): 253 s on 16 vCPUs (Intel Xeon).", "r²SCAN+rVV10 single points of the free atom in our DFT code, from 2 starts of its spin, with searches for lower electronic states (1 atoms): 139 s on 8 vCPUs (AMD EPYC).", "rev-vdW-DF2 single points of the free atom in our DFT code, from 2 starts of its spin, with searches for lower electronic states (1 atoms): 98 s on 8 vCPUs (AMD EPYC).", "RPBE single points of the free atom in our DFT code, from 2 starts of its spin, with searches for lower electronic states (1 atoms): 67 s on 8 vCPUs (AMD EPYC).", "HSE06+rVV10 single points of the free atom in our DFT code, from 2 starts of its spin, with searches for lower electronic states (1 atoms): 288 s on 8 vCPUs (AMD EPYC).", "r²SCAN+rVV10 relaxation of the solid metal in our DFT code (2 atoms): 13 s on 8 vCPUs (AMD EPYC)."]}